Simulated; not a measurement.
{"formula": "SrEuAg2Sb2", "space_group": "P-3m1", "property": "plasma frequency and Fermi velocity", "method": {"name": "r²SCAN+rVV10", "program": "The DFT code and BoltzTraP2 26.3.1", "known_error": "In our tests on 28 metals, its plasma frequencies missed the measured ones by 13% in the median and were mostly too high, most of all in the magnets Fe and FeSn, at 1.7 and 2.6 times the measured."}, "notes": ["BoltzTraP2 interpolated the bands from 220 irreducible k-points. The sums over the Fermi surface are at 300 K, without spin–orbit coupling. The plasma frequency is Drude's, unscreened. All electrons are taken to have one mean free path λ, which isn't calculated. Correlations that make electrons heavier are left out.", "These are the figures of the magnetic order that is given, and can change much with that order.", "The remaining notes are on the crystal's structure and ground state.", "r²SCAN can make the volume of a compound of divalent Eu 5% too small."], "caution": "Some of these results are doubtful; see the notes after them.", "structure": {"cell": {"a": 4.751, "c": 8.368}, "sites": [["Sr", "1a", 0, 0, 0], ["Eu", "1b", 0, 0, 0.5], ["Ag", "2d", "1/3", "2/3", 0.2623], ["Sb", "2d", "1/3", "2/3", 0.7437]], "relaxed_in": "r²SCAN+rVV10", "starting_structure": "a calculated one from the Open Quantum Materials Database"}, "values": {"plasma_frequency_eV": 1.14, "rms_fermi_velocity_1e5_m_per_s": 3.72, "resistivity_times_mean_free_path_1e-16_ohm_m2": 147, "lowest_plasma_frequency_eV": 0.14, "highest_plasma_frequency_eV": 1.4, "resistivity_times_mean_free_path_along_best_axis_1e-16_ohm_m2": 98.9, "resistivity_times_mean_free_path_along_worst_axis_1e-16_ohm_m2": null}, "ground_state": {"method": "r²SCAN+rVV10", "program": "dft", "energy_above_hull_meV_per_atom": 2, "magnetic_order": "antiferromagnetic", "kind_of_order_is_decided_in_this_method": false}, "notes_on_the_results": {"notes": ["The plasma frequency is 1.40 eV in the ab plane and 0.14 along c, with a root mean square of 1.14. On their own k-mesh, these sums have 0.098 states per eV and atom at the Fermi level.", "The resistivity times λ is 98.9 × 10⁻¹⁶ Ω m² in the ab plane and 6100 along c, with a harmonic mean of 147. A product of over 999 isn't given as a value, since it is only rough, and the k-mesh's noise can make it far too low.", "A plasma frequency under 0.2 eV may be mostly the k-mesh's noise.", "r²SCAN+rVV10 puts europium's filled 4f states too high, so the real crystal may be a semiconductor, with no Fermi surface.", "In this method it has few carriers, whose number rests on a slight overlap of the bands, so these figures are only rough.", "The remaining notes are on the crystal's structure and ground state.", "The magnetic order is undecided, since the lowest states are too close to rank with confidence.", "r²SCAN puts europium's filled 4f states too high, which often closes a gap. In that functional the crystal's electrons nearly fill whole bands, so the real one may well be a semiconductor.", "Spin–orbit coupling takes the ground state's density of states at the Fermi level from 0.09 to 0.22 per eV per atom.", "r²SCAN+rVV10 can choose the wrong magnetic order in a metal."]}, "run_times": {"this_property": ["r²SCAN+rVV10 single point with band energies, 5 runs (12 atoms, 324 k-points, spin-polarised): from 17 s (bands at 36 k-points) to 3.1 min (bands at 320 k-points) on 16 vCPUs (Intel Xeon), summing to 7.0 min.", "BoltzTraP2, band interpolation and Boltzmann transport, 3 runs (12 atoms, 22 bands): from 5 s (36 irreducible k-points) to 7 s (220 irreducible k-points) on 4 vCPUs (AMD EPYC), summing to 18 s.", "Together these used 1.9 vCPU-hours."]}}